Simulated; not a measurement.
{"formula": "CuAu2Zn4", "space_group": "R-3m", "property": "Mössbauer parameters", "of": {"nucleus": "197Au"}, "method": {"name": "r²SCAN", "program": "dft", "known_error": "Those of linear gold(I) were 11 to 38% too small, and those of square-planar gold(III) up to 1.9 mm/s off, most of all where the measured one is near zero."}, "notes": ["Spin–orbit coupling is left out, which can move the gradients at and beside Au. In our tests it moved some heavy elements' by next to nothing, and Bi's in Bi₂Se₃ by over half.", "The line was fitted to shifts from −1.47 to +2.45 mm/s, so one outside that range may be further off."], "structure": {"cell": {"a": 4.304, "c": 20.622}, "sites": [["Cu", "3a", 0, 0, 0], ["Au", "6c", 0, 0, 0.2518], ["Zn", "6c", 0, 0, 0.1269], ["Zn", "6c", 0, 0, 0.3802]], "relaxed_in": "r²SCAN", "starting_structure": "a calculated one from the Alexandria database"}, "values": {"sites": {"Au": {"isomer_shift_mm_per_s": null, "quadrupole_splitting_mm_per_s": 0.11, "Vzz_1e21_V_per_m2": 1.02, "asymmetry": 0, "Vzz_axis": "along c (towards a neighbouring Zn)"}}}, "ground_state": {"method": "r²SCAN", "program": "dft", "energy_above_hull_meV_per_atom": 11, "magnetic_order": "none"}, "notes_on_the_results": {"notes": ["The parameters are for atoms at rest. Velocities are for the γ ray of 77.3 keV. The splitting has the sign of eQVzz, for the ground level's tabulated quadrupole moment Q of +547 mb (Stone, IAEA, INDC(NDS)-0833, 2021).", "At Au the isomer shift comes out as +4.10 mm/s.", "At Au, a coarser mesh of k-points changes the quadrupole splitting by 0.01 mm/s.", "By Löwdin's projections in the DFT code, Au's d orbitals hold 9.77 electrons, and dxy + dx²−y² − (dxz + dyz)/2 − dz² is −0.01, with z along the axis of Vzz. These counts move charge from anions to cations, so they compare only between sites with like neighbours, and to about 0.03 electron. A positive imbalance makes Vzz more positive, but uneven p orbitals, which aren't counted, often outweigh it.", "The isomer shift is against a source in Pt, from the density at the nucleus by a straight line that is fitted to the measured shifts of 12 sites. It misses those by nearly a fifth of their range, so the shift isn't given as a value."]}, "run_times": {"this_property": ["r²SCAN single point with electric field gradients (7 atoms, 4,000 k-points): 57 s on 4 vCPUs (Intel Xeon).", "r²SCAN single point with electric field gradients on a coarser k-mesh as a check (7 atoms, 2,048 k-points): 32 s on 4 vCPUs (Intel Xeon).", "r²SCAN single point (7 atoms, 864 k-points): 24 s on 4 vCPUs (AMD EPYC).", "Together these used 7.5 vCPU-minutes."]}}